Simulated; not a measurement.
{"formula": "Fe5O4F8", "space_group": "Cmmm", "property": "band gap", "method": {"name": "HSE06, without phonons or spin–orbit coupling", "program": "dft", "known_error": "In our tests on 44 magnetic insulators of 3d metals, HSE06 missed the measured gap, mostly an edge of absorption, by 0.7 eV on average, and was usually too wide."}, "notes": ["The least direct gap is taken within one spin.", "HSE06's band edges were sought on its k-mesh, at points where the ground state's bands lie at or near their edges, and where its own levels pointed to a narrower gap. So a place that symmetry doesn't fix is usually taken from those bands, and is only rough.", "Coordinates of k are in the reciprocal axes of the conventional cell.", "The remaining notes are on the crystal's structure and ground state.", "r²SCAN+U can choose the wrong magnetic order, or give one to a crystal that really has none."], "caution": "The crystal's structure or ground state is in some doubt; see the notes after the results.", "values": {"band_gap_eV": 2.15, "gap_type": "between opposite spins", "valence_top_at": "zone-boundary point k = (0.5, 0.5, 0.5)", "conduction_bottom_at": "near k = (0.39, 0, 0.5)", "least_direct_gap_eV": 2.57, "least_direct_gap_at": "near k = (0.29, 0, 0)", "sizes_of_the_largest_moments_within_atomic_spheres_μB": {"Fe": 4.07, "F": 0.15}}, "structure": {"cell": {"a": 6.369, "b": 6.869, "c": 8.789}, "sites": [["Fe", "2a", 0, 0, 0], ["Fe", "4k", 0, 0, 0.327], ["Fe", "4l", 0, 0.5, 0.1804], ["O", "8o", 0.1958, 0, 0.156], ["F", "4h", 0.194, 0, 0.5], ["F", "4i", 0, 0.3091, 0], ["F", "8n", 0, 0.2889, 0.322]], "relaxed_in": "r²SCAN+U (U = 2.5 eV on Fe)", "starting_structure": "a calculated one from the Materials Project"}, "ground_state": {"method": "r²SCAN+U", "program": "dft", "energy_above_hull_meV_per_atom": 63, "band_gap_eV": 1.07, "magnetic_order": "ferrimagnetic", "kind_of_order_is_decided_in_this_method": false}, "notes_on_the_results": {"notes": ["The valence top is in the minority spin, and the conduction bottom in the other.", "The remaining notes are on the crystal's structure and ground state.", "Learned potentials relaxed some other structures of this formula and put them higher, and DFT didn't calculate them, so one may still be lower.", "The magnetic order is undecided, since the lowest states are too close to rank with confidence.", "The gap depends on the order: in r²SCAN+U and on the same k-points, another state, with opposed spins and no net moment, has a gap that is 0.10 eV wider."]}, "run_times": {"this_property": ["HSE06 single point with band energies (17 atoms, 63 k-points, bands at 12 k-points, spin-polarised): 56 s on 16 vCPUs (AMD EPYC)."]}}